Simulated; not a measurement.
{"formula": "La", "space_group": "P6_3/mmc", "property": "the elastic constants, and the bulk, shear and Young's moduli, in a hybrid", "method": {"name": "small strains in a hybrid, starting from the crystal as relaxed in PBE0", "program": "dft", "run_in": "PBE0", "as_run": ["The DFT code strained the relaxed crystal in PBE0. Its stresses are corrected for a coarse k-mesh by runs of r²SCAN. r²SCAN has next to no gap there, so that correction is rough. With unscreened exchange a metal's shear constants may be further off."], "in_general": "The crystal is strained slightly along each independent direction, in the hybrid that relaxed it and its own magnetic order. Each cell's atoms are relaxed on a coarse k-mesh, and r²SCAN's change of stress on a fine one corrects for that, except in a magnetic or correlated insulator, or where a strain nearly closes r²SCAN's gap. The moduli are Hill's means at 0 K. The DFT code relaxes the crystal and each strained cell's atoms, and gives the stresses. Our own scripts combine them and fit the constants."}, "caution": "Some of these results are doubtful; see the notes after them.", "structure": {"cell": {"a": 3.83, "c": 12.306}, "sites": [["La", "2a", 0, 0, 0], ["La", "2c", "1/3", "2/3", 0.25]], "relaxed_in": "PBE0", "starting_structure": "a measured one from the Crystallography Open Database"}, "values": {"bulk_modulus_in_GPa": 25, "shear_modulus_in_GPa": 15, "Young's_modulus_in_GPa": 37}, "notes_on_the_results": {"notes": ["The DFT code strained the relaxed crystal in PBE0. Its stresses are corrected for a coarse k-mesh by runs of r²SCAN. r²SCAN has next to no gap there, so that correction is rough. With unscreened exchange a metal's shear constants may be further off.", "Elastic constants in GPa (atoms relaxed under strains of about 2%, x along a and y in the plane of a and b): C₁₁ = 48.0, C₁₂ = 17.4, C₁₃ = 12.0, C₃₃ = 49.9, C₄₄ = 12.8.", "A polycrystal, by Hill's mean: bulk modulus 25.4 GPa, shear modulus 15.0 GPa, Young's modulus 37.5 GPa, Poisson's ratio 0.25.", "With 243 k-points on the coarse mesh in place of 192, the bulk and shear moduli are 26.3 and 15.1 GPa, and single strains' stiffnesses move by up to 6%.", "Held at the hybrid's lattice and not its own, and with its atoms relaxed, r²SCAN gives a bulk modulus of 20.9 GPa and a shear modulus of 11.6 GPa."], "on_the_method": {"caveats": ["With 243 k-points on the coarse mesh in place of 192, the bulk and shear moduli are 26.3 and 15.1 GPa, and single strains' stiffnesses move by up to 6%."]}}, "run_times": {"this_calculation": ["r²SCAN relaxation in a fixed cell for the elastic constants, 5 runs (4 atoms, 2,166 k-points): from 5 s (1 step) to 51 s (4 steps) on 16 vCPUs, summing to 1.8 min.", "PBE0 relaxation in a fixed cell for the elastic constants, 4 runs (4 atoms, 192 k-points): from 45 s (1 step) to 3.8 min (3 steps) on 16 vCPUs, summing to 8.3 min.", "r²SCAN single point for the elastic constants, 10 runs (4 atoms): from 2 s (192 k-points) to 14 s (2,166 k-points) on 4 vCPUs, summing to 62 s.", "r²SCAN single point for the elastic constants, 2 runs (4 atoms, 2,166 k-points): 8 to 17 s each on 16 vCPUs.", "PBE0 single point for the elastic constants, 4 runs (4 atoms, 243 k-points): 49 s to 2.6 min each on 16 vCPUs, summing to 6.5 min.", "Together these used 4.6 vCPU-hours."]}}